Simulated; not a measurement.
{"film": "amorphous Ga–Zn oxide (Ga:Zn = 1:2)", "defect": "one added H", "series": "Added H atoms in amorphous Ga–Zn oxide (Ga:Zn = 1:2), from site to site", "method": "Plane-wave PAW DFT in our DFT code, at the one k-point (¼, ¼, ¼) and at the film's own fixed lattice. r²SCAN found the structures, with the middle of a smooth cutoff at 330 eV in the searches and then at 540 eV. HSE06, DD-PBE0 and HISS are single points at those structures, at 510 eV. DD-PBE0 has 1/ε∞ = 0.302 of exact exchange, by the film's calculated ε∞, and HISS is a double range-separated hybrid. An even number of electrons was relaxed without spin, and then tested for a lower magnetic state in r²SCAN, but in the hybrids only at saddles with a narrow gap. \"HSE06, relaxed\" is no single point, but has each structure converged again in HSE06. At each charge DFT relaxed starting structures about the site, and for a full shell that stayed there a learned potential proposed more. The lowest form at the site was taken, which needn't be the lowest in the cell. Where hops were searched, it then settled, step by step, into any lower minimum that it reaches with its electrons kept, either over less than 0.2 eV or, if that minimum is no hop away, by a way no higher than its lowest hop. Values are for the settled form unless they say otherwise. H was searched throughout one sphere, of radius 3.5 Å about an O, so its forms lie at different places. At +1 it's a hydroxyl. At −1 it was searched as H⁻ on metal, and separately as a hydroxyl beside two electrons that metals trap within 4.2 Å of the H, and a level takes the lower of those in each method unless it says otherwise. That second search mostly began by drawing two metals together as the O between them made way. It had no learned potential, hops or settling, so how fast its form arises is unknown, and charge 0 wasn't started from it. A hop moves an O or H by over 1.5 Å to another site, or changes what an H is bonded to. It keeps any trapped electrons at every minimum and saddle on its way, and in r²SCAN has a barrier back of at least 0.15 eV. Its barrier is r²SCAN's highest saddle over the start, with no zero-point energy or correction for images. Where it has several, those within 0.1 eV of that one were tested too, and some lower ones, as where its prefactor is large. Its rate adds the waiting time over any of them that lengthens the wait by a quarter or more in some method. An untested one may still be the slowest. A rate is along that one way, and counts no time in any minimum but the start. A hop's end may fall further. A single hop may be undone, so these aren't the activation energies of diffusion. Climbing-image nudged elastic bands (NEBs) ran towards the likeliest neighbouring minima. A saddle was sought at each hump, and any that converged was relaxed down both sides, until saddles, or NEBs with no hump, joined the two ends, or a few rounds had run. The lowest hops found are given, with each sort of end in turn. Rates are from harmonic transition-state theory with quantum modes and no thermal expansion, times Skodje and Truhlar's tunnelling factor for a parabolic barrier. A prefactor is one saddle's rate divided by exp(−barrier/kT), so it includes the zero-point energy, which the barrier leaves out. Every method's rate has r²SCAN's prefactor, in which any other mode within 15 cm⁻¹ of zero counts as 15. The modes are the whole cell's, at the lower cutoff. Structures and charges are r²SCAN's. In, Ga and Zn count as bonded to O within 2.65, 2.35 and 2.5 Å, and to H within 2.45, 2.2 and 2.25. A bond to O is broken or made if it passes that by 0.15 Å on both sides. Coordinates are in Å from the O, the vacant site, the H or the middle of two H.", "film's_making": "The film is modelled by 7 cubic, periodic and stoichiometric cells of 156 atoms, with no surface and no hydrogen of their own. A learned potential cooled each from a melt, at 30 K/ps from 1,900 to 700 K, at no pressure. Most compositions were cooled more slowly, but those like this one then tend to crystallise. 1 more of this film's cells was dropped for beginning to crystallise. r²SCAN relaxed the cells to zero pressure, though a cube keeps a shear stress of about 1 GPa, and aged them: it put a vacancy (neutral, and +2) or a proton at each O, or a hydride beside each metal atom, relaxed, undid that and relaxed again, and kept any form that was over 0.04 eV lower with no O–O or metal–metal bond. A wider search can still find lower ones. A sputtered or ALD film isn't made so, and its structure may differ.", "known_errors": "At 34 sites r²SCAN's search was repeated with twice the effort and another seed. Of their 50 lowest barriers, 37 stayed within 0.05 eV. The rest moved by a median of 24%, and three several-fold, mostly as the defect began in another form. At the full cutoff and with opposite finite differences, 12 hops' r²SCAN prefactors moved by 0.08 of a decade (root mean square; 20%), but the harmonic approximation itself wasn't tested. Converged again in cells eight times as large, in r²SCAN at the lower cutoff, 61 barriers moved by 0.10 eV (root mean square; 12% of their mean), and most where the defect rearranges the film widely. Nine more had saddles whose filled level lay over r²SCAN's conduction edge or within 0.3 eV of it, and at least four of those ionised. Even with their electrons kept at the defect, the nine fell by 25% on average (17% in HSE06 at those structures), and two by over 75%. At the same structures, 31 r²SCAN barriers differed in VASP by 0.05 eV (root mean square; 6%). Against the RPA at the same structures, 36 barriers of defects with H were on average 12% lower in r²SCAN, and 7 to 8% in HSE06 and DD-PBE0, while HISS's scattered by 12%. For 24 of bare vacancies, the root mean square difference was 5% in HSE06 and DD-PBE0, 10% in r²SCAN and 14% in HISS. ", "lab_check": "We found no measurement of single hops in a film, or of H⁻'s, so only H⁺'s long-range diffusion was tested. For H⁺ in crystalline In₂O₃, HSE06's diffusivity at 450 °C was 6 times the measured one, within our bar of 30 times, but its activation energy was 44% (0.21 eV) too high, which misses our bar of 25%. In amorphous InGaZnO₄, HSE06's diffusivity (a geometric mean of eight cells) was off from four measured ones by a factor of 12 (from the logarithms' root mean square), within the bar of 30, being about 12 times too low at 100 °C and 19 times too high at 400. Its activation energy was 54% (0.44 eV) over the slope through those four, which misses the bar of 25%, and the other methods' were 46 to 68% over. The search was widened after the first comparison, in which HSE06 had a factor of 14 and 61%. The four are from one study, by way of a later paper's figure, of films rich in H whose ratio we took to be 1:1:1, and don't lie on one line: deuterium's slope up to 200 °C is 0.89 eV, and H's from 300 °C is 1.29. In crystalline ZnO, where we set no bar as measured slopes disagree, HSE06's diffusivity at 300 °C was about 85 times two measured ones, which traps may lower. Models of films' anneals and transistors' drift that were built on like calculations have missed their tests against measurements.", "cell": {"atoms": "Ga24 Zn48 O84", "side_Å": 12.54, "film's_density_g/cm³": 5.14}, "site": "cell 6, site 126, an O that was chosen at random, apart from its cell's others", "charges": [{"charge": "+1", "start": {"hydrogen_is": "a hydroxyl", "hydrogen": [{"nearest_O_Å": 1.011, "next_O_Å": 1.56, "between_those_O_Å": 2.57, "nearest_O's_metals": "Ga at 1.90 Å (4 O), Zn at 2.04 Å (4 O), Zn at 2.26 Å (5 O)", "Bader_charge_e": 0.63}]}, "search": "16 relaxations at neighbouring places, 31 NEBs and 36 saddles", "hops": [{"hop": "the proton moves to another O", "saddles_on_the_way": 1, "at_the_highest": "a rearrangement on the way", "H_moves_Å": [1.83], "film's_change": {"furthest_move": "Ga by 1.25 Å", "move_over_0.5_Å": "1 Ga and 4 Zn", "bonds_broken": "1 Ga–O and 2 Zn–O", "bonds_made": "1 Ga–O and 4 Zn–O"}, "saddle": {"its_unstable_mode_moves_most": "Ga", "hydrogen": [{"nearest_O_Å": 0.968, "next_O_Å": 2.51, "between_those_O_Å": 2.95, "nearest_O's_metals": "Zn at 2.02 Å (4 O), Zn at 2.05 Å (4 O), Ga at 2.30 Å (4 O)", "Bader_charge_e": 0.56}], "moving_O's_metals": "Zn at 1.94 Å (4 O), Zn at 1.96 Å (4 O), Zn at 2.05 Å (4 O), Zn at 2.41 Å (5 O)", "atoms_within_3.5_Å_of_the_moving_O_xyz": "O 0.00 0.00 0.00; Zn -0.23 -1.57 1.12; Zn 0.13 1.42 1.35; Zn -1.86 -0.40 -0.77; Zn -0.19 1.19 -2.09; Ga 2.36 -0.05 -0.60; O 1.69 1.24 -1.66; O -1.96 -2.09 0.16; O 2.77 0.32 1.11; O -0.01 0.43 3.05; O -1.62 -0.03 -2.69; O -3.18 0.90 -0.23; O 1.52 2.80 0.93; O -1.46 2.70 1.37; O 2.63 -1.85 -1.01; O 1.29 -2.47 1.96", "imaginary_wavenumber_cm⁻¹": 87}, "end": {"hydrogen_is": "a hydroxyl", "hydrogen": [{"nearest_O_Å": 0.966, "next_O_Å": 2.64, "between_those_O_Å": 3.36, "nearest_O's_metals": "Zn at 1.97 Å (4 O), Zn at 1.97 Å (4 O), Zn at 2.25 Å (4 O)", "Bader_charge_e": 0.57}]}, "end_over_the_start_eV": {"r²SCAN": 0.21, "HSE06": 0.2, "DD-PBE0": 0.17, "HISS": 0.11, "HSE06, relaxed": 0.19}, "barrier_eV": {"r²SCAN": 0.41, "HSE06": 0.44, "DD-PBE0": 0.44, "HISS": 0.47, "HSE06, relaxed": 0.44}, "barrier's_range_across_methods": {"eV": 0.06, "percent_of_their_mean": 13}, "zero-point_change_eV": -0.01, "rates": {"100 °C": {"prefactor_THz": 4.9, "log10_of_the_rate_per_second": {"r²SCAN": 7.1, "HSE06": 6.8, "DD-PBE0": 6.7, "HISS": 6.3, "HSE06, relaxed": 6.8}, "range_in_decades": 0.8, "H's_rate_over_D's": 0.8}, "250 °C": {"prefactor_THz": 5.6, "log10_of_the_rate_per_second": {"r²SCAN": 8.8, "HSE06": 8.5, "DD-PBE0": 8.5, "HISS": 8.2, "HSE06, relaxed": 8.5}, "range_in_decades": 0.6, "H's_rate_over_D's": 0.8}, "400 °C": {"prefactor_THz": 6.3, "log10_of_the_rate_per_second": {"r²SCAN": 9.7, "HSE06": 9.5, "DD-PBE0": 9.5, "HISS": 9.3, "HSE06, relaxed": 9.5}, "range_in_decades": 0.4, "H's_rate_over_D's": 0.9}}}, {"hop": "the proton moves to another O", "saddles_on_the_way": 3, "H_moves_Å": [3.81], "film's_change": {"furthest_move": "Zn by 1.11 Å", "move_over_0.5_Å": "4 Zn", "bonds_broken": "4 Zn–O", "bonds_made": "4 Zn–O"}, "saddle": {"its_unstable_mode_moves_most": "H", "hydrogen": [{"nearest_O_Å": 1.152, "next_O_Å": 1.3, "between_those_O_Å": 2.44, "nearest_O's_metals": "Zn at 2.07 Å (5 O), Zn at 2.11 Å (5 O), Zn at 2.11 Å (4 O), Zn at 2.14 Å (4 O)", "Bader_charge_e": 0.6}], "atoms_within_3.5_Å_of_the_moving_H_xyz": "H 0.00 0.00 0.00; O 0.33 0.16 1.09; O -0.49 -0.04 -1.20; Zn -1.40 1.22 0.73; Zn 0.19 -1.96 -1.37; Zn 2.35 -0.26 0.51; Ga 0.97 0.65 -2.18; O 1.94 -0.76 -1.35; Zn 0.32 -1.74 2.00; O 0.16 -3.07 0.19; Zn -2.24 0.64 -2.10; Zn 0.78 0.85 3.03; O 1.60 2.31 -1.69; O 2.23 -1.89 1.56; O -2.95 1.46 -0.50; O -0.97 3.12 0.70; O -2.62 0.49 2.08", "imaginary_wavenumber_cm⁻¹": 510}, "end": {"hydrogen_is": "a hydroxyl", "hydrogen": [{"nearest_O_Å": 0.965, "next_O_Å": 2.65, "between_those_O_Å": 3.39, "nearest_O's_metals": "Zn at 1.99 Å (5 O), Zn at 2.02 Å (4 O), Zn at 2.06 Å (5 O)", "Bader_charge_e": 0.55}]}, "end_over_the_start_eV": {"r²SCAN": 0.29, "HSE06": 0.27, "DD-PBE0": 0.24, "HISS": 0.19, "HSE06, relaxed": 0.27}, "barrier_eV": {"r²SCAN": 0.7, "HSE06": 0.68, "DD-PBE0": 0.67, "HISS": 0.66, "HSE06, relaxed": 0.68}, "barrier's_range_across_methods": {"eV": 0.04, "percent_of_their_mean": 6}, "zero-point_change_eV": -0.1, "other_saddles_that_slow_it": [{"over_r²SCAN's_highest_eV": {"r²SCAN": -0.03, "HSE06": -0.03, "DD-PBE0": -0.04, "HISS": -0.06}, "imaginary_wavenumber_cm⁻¹": 80, "zero-point_change_eV": -0.02, "prefactor_THz": {"100 °C": 38.0, "250 °C": 40.0, "400 °C": 41.0}}, {"over_r²SCAN's_highest_eV": {"r²SCAN": -0.05, "HSE06": -0.04, "DD-PBE0": -0.06, "HISS": -0.1}, "imaginary_wavenumber_cm⁻¹": 105, "zero-point_change_eV": 0.01, "prefactor_THz": {"100 °C": 7.4, "250 °C": 9.5, "400 °C": 11.0}}], "rates": {"100 °C": {"prefactor_THz": 1400.0, "log10_of_the_rate_per_second": {"r²SCAN": 4.0, "HSE06": 4.2, "DD-PBE0": 4.5, "HISS": 5.0, "HSE06, relaxed": 4.2}, "range_in_decades": 1.1, "H's_rate_over_D's": 1.0}, "250 °C": {"prefactor_THz": 670.0, "log10_of_the_rate_per_second": {"r²SCAN": 6.6, "HSE06": 6.8, "DD-PBE0": 7.0, "HISS": 7.3, "HSE06, relaxed": 6.7}, "range_in_decades": 0.8, "H's_rate_over_D's": 1.0}, "400 °C": {"prefactor_THz": 460.0, "log10_of_the_rate_per_second": {"r²SCAN": 8.0, "HSE06": 8.2, "DD-PBE0": 8.3, "HISS": 8.6, "HSE06, relaxed": 8.2}, "range_in_decades": 0.6, "H's_rate_over_D's": 1.0}}, "notes": ["Its rates, and H's over D's (in r²SCAN), count the other saddles given too, while the barrier and the prefactor beside them are those of r²SCAN's highest alone. A height over it is from single points at both saddles, as the search left them, with spin tested only at a narrow gap. Relaxed HSE06 takes HSE06's."]}, {"hop": "the proton moves to another O", "saddles_on_the_way": 4, "H_moves_Å": [4.41], "film's_change": {"furthest_move": "Zn by 0.89 Å", "move_over_0.5_Å": "2 Zn", "bonds_broken": "1 Zn–O", "bonds_made": "3 Zn–O"}, "saddle": {"its_unstable_mode_moves_most": "H", "hydrogen": [{"nearest_O_Å": 1.17, "next_O_Å": 1.3, "between_those_O_Å": 2.47, "nearest_O's_metals": "Ga at 1.87 Å (4 O), Zn at 1.99 Å (4 O), Zn at 2.10 Å (4 O)", "Bader_charge_e": 0.6}], "atoms_within_3.5_Å_of_the_moving_H_xyz": "H 0.00 0.00 0.00; O -1.00 -0.19 -0.58; O 1.16 0.05 0.59; Ga 1.18 -1.78 0.41; Ga -1.57 1.59 -0.78; Zn -0.38 -1.20 -2.17; Zn 0.83 1.06 2.23; O -0.43 -2.38 1.15; O 0.08 2.37 -1.30; Zn -2.12 -1.69 0.35; O 1.31 -2.09 -1.43; Zn 1.75 1.37 -2.05; O -2.34 2.17 0.84; O 0.76 -0.03 -3.24; O 0.47 2.92 1.76; O -0.82 0.70 3.27; Zn -1.02 -1.38 3.02; O -2.74 -0.90 1.99", "imaginary_wavenumber_cm⁻¹": 661}, "end": {"hydrogen_is": "a hydroxyl", "hydrogen": [{"nearest_O_Å": 0.97, "next_O_Å": 2.54, "between_those_O_Å": 3.49, "nearest_O's_metals": "Ga at 1.92 Å (4 O), Zn at 2.13 Å (4 O), Zn at 2.28 Å (5 O)", "Bader_charge_e": 0.57}]}, "end_over_the_start_eV": {"r²SCAN": 0.63, "HSE06": 0.61, "DD-PBE0": 0.59, "HISS": 0.56, "HSE06, relaxed": 0.61}, "barrier_eV": {"r²SCAN": 0.96, "HSE06": 0.93, "DD-PBE0": 0.93, "HISS": 0.96, "HSE06, relaxed": 0.93}, "barrier's_range_across_methods": {"eV": 0.02, "percent_of_their_mean": 3}, "zero-point_change_eV": -0.08, "other_saddles_that_slow_it": [{"over_r²SCAN's_highest_eV": {"r²SCAN": -0.18, "HSE06": -0.17, "DD-PBE0": -0.15, "HISS": -0.09}, "imaginary_wavenumber_cm⁻¹": 75, "zero-point_change_eV": -0.04, "prefactor_THz": {"100 °C": 28.0, "250 °C": 24.0, "400 °C": 23.0}}], "rates": {"100 °C": {"prefactor_THz": 120.0, "log10_of_the_rate_per_second": {"r²SCAN": 1.2, "HSE06": 1.5, "DD-PBE0": 1.5, "HISS": 1.1, "HSE06, relaxed": 1.5}, "range_in_decades": 0.4, "H's_rate_over_D's": 3.1}, "250 °C": {"prefactor_THz": 55.0, "log10_of_the_rate_per_second": {"r²SCAN": 4.5, "HSE06": 4.7, "DD-PBE0": 4.7, "HISS": 4.4, "HSE06, relaxed": 4.7}, "range_in_decades": 0.3, "H's_rate_over_D's": 2.2}, "400 °C": {"prefactor_THz": 37.0, "log10_of_the_rate_per_second": {"r²SCAN": 6.4, "HSE06": 6.6, "DD-PBE0": 6.5, "HISS": 6.3, "HSE06, relaxed": 6.5}, "range_in_decades": 0.3, "H's_rate_over_D's": 1.8}}, "notes": ["Its rates, and H's over D's (in r²SCAN), count the other saddle given too, while the barrier and the prefactor beside them are those of r²SCAN's highest alone. A height over it is from single points at both saddles, as the search left them, with spin tested only at a narrow gap. Relaxed HSE06 takes HSE06's."]}]}, {"charge": "−1", "start": {"hydrogen_is": "H on metal", "hydrogen": [{"nearest_O_Å": 2.692, "its_metals": "Zn at 1.61 Å (3 O), Zn at 1.62 Å (3 O)", "Bader_charge_e": -0.4}]}, "search": "22 relaxations at neighbouring places, 14 NEBs and 24 saddles", "ionising": "It can give electrons to the conduction band, as it becomes a hydroxyl. In r²SCAN the lowest such way found has its top 1.56 eV over the start. That is only an upper bound, and has no rate, since the band lies well over its true edge at this k-point.", "hops": [{"hop": "H moves among the metals", "saddles_on_the_way": 2, "at_the_highest": "a rearrangement on the way", "H_moves_Å": [1.59], "film's_change": {"furthest_move": "O by 1.43 Å", "move_over_0.5_Å": "3 O and 2 Zn", "bonds_broken": "3 Zn–O", "bonds_made": "3 Zn–O"}, "saddle": {"its_unstable_mode_moves_most": "O", "hydrogen": [{"nearest_O_Å": 2.666, "its_metals": "Zn at 1.65 Å (3 O), Zn at 1.67 Å (3 O)", "Bader_charge_e": -0.41}], "moving_O's_metals": "Zn at 1.92 Å (5 O), Zn at 1.92 Å (3 O), Zn at 2.14 Å (5 O)", "atoms_within_3.5_Å_of_the_moving_O_xyz": "O 0.00 0.00 0.00; Zn 1.87 -0.43 0.04; Zn -1.88 0.29 -0.26; Zn 0.15 1.67 1.34; Zn -0.39 1.67 -2.03; O -1.77 1.19 1.62; O 2.08 1.62 0.89; H -1.92 1.05 -1.73; Zn -0.24 -2.76 0.31; O 1.60 -2.29 0.79; Zn -1.37 -0.27 2.84; O 2.97 -0.40 -1.60; O 0.49 -0.77 3.29", "imaginary_wavenumber_cm⁻¹": 134}, "end": {"hydrogen_is": "H on metal", "hydrogen": [{"nearest_O_Å": 2.611, "its_metals": "Zn at 1.72 Å (4 O), Zn at 1.76 Å (3 O)", "Bader_charge_e": -0.45}]}, "end_over_the_start_eV": {"r²SCAN": 0.34, "HSE06": 0.29, "DD-PBE0": 0.26, "HISS": 0.18, "HSE06, relaxed": 0.29}, "barrier_eV": {"r²SCAN": 0.6, "HSE06": 0.6, "DD-PBE0": 0.59, "HISS": 0.57, "HSE06, relaxed": 0.61}, "barrier's_range_across_methods": {"eV": 0.04, "percent_of_their_mean": 7}, "zero-point_change_eV": 0.01, "other_saddles_that_slow_it": [{"over_r²SCAN's_highest_eV": {"r²SCAN": -0.02, "HSE06": -0.03, "DD-PBE0": -0.02, "HISS": 0.01}, "imaginary_wavenumber_cm⁻¹": 97, "zero-point_change_eV": -0.03, "prefactor_THz": {"100 °C": 2.1, "250 °C": 1.6, "400 °C": 1.4}}], "rates": {"100 °C": {"prefactor_THz": 7.1, "log10_of_the_rate_per_second": {"r²SCAN": 4.3, "HSE06": 4.3, "DD-PBE0": 4.4, "HISS": 4.4, "HSE06, relaxed": 4.3}, "range_in_decades": 0.2, "H's_rate_over_D's": 1.4}, "250 °C": {"prefactor_THz": 7.7, "log10_of_the_rate_per_second": {"r²SCAN": 6.5, "HSE06": 6.5, "DD-PBE0": 6.6, "HISS": 6.6, "HSE06, relaxed": 6.5}, "range_in_decades": 0.1, "H's_rate_over_D's": 1.3}, "400 °C": {"prefactor_THz": 7.9, "log10_of_the_rate_per_second": {"r²SCAN": 7.7, "HSE06": 7.7, "DD-PBE0": 7.8, "HISS": 7.8, "HSE06, relaxed": 7.7}, "range_in_decades": 0.1, "H's_rate_over_D's": 1.2}}, "notes": ["Its rates, and H's over D's (in r²SCAN), count the other saddle given too, while the barrier and the prefactor beside them are those of r²SCAN's highest alone. A height over it is from single points at both saddles, as the search left them, with spin tested only at a narrow gap. Relaxed HSE06 takes HSE06's."]}]}], "note_on_the_runs": "A run of rough relaxations has up to four, with the time of all and the steps of the longest.", "run_times": ["rough r²SCAN relaxations of a search, in our DFT code, 10 runs (157 atoms): 213 to 1,245 s each on 4 vCPUs (AMD EPYC, Intel Xeon).", "rough r²SCAN bands, with their saddles and descents, in our DFT code, 30 runs (157 atoms): 266 to 5,834 s each on 8 vCPUs (AMD EPYC, Intel Xeon).", "rough r²SCAN bands, with their saddles and descents, in our DFT code, 15 runs (157 atoms): 366 to 3,592 s each on 4 vCPUs (AMD EPYC, Intel Xeon).", "r²SCAN saddle search and single point, in our DFT code, 5 runs (157 atoms): 209 to 548 s each on 8 vCPUs (AMD EPYC, Intel Xeon).", "single points in HSE06, DD-PBE0, HISS, with the search for lower states, in our DFT code, 8 runs (157 atoms): 39 to 69 s each on one H100.", "HSE06 saddle search and single point, in our DFT code, 4 runs (157 atoms): 27 to 35 s each on one H100.", "r²SCAN relaxation and single point, in our DFT code, 4 runs (157 atoms): 202 to 428 s each on 8 vCPUs (Intel Xeon).", "HSE06 relaxation and single point, in our DFT code, 4 runs (157 atoms): 21 to 22 s each on one H100.", "the whole cell's rough r²SCAN force constants, by finite differences, in our DFT code, 10 runs (157 atoms): 154 to 185 s each on one H100.", "single points in r²SCAN, HSE06, DD-PBE0, HISS, with the search for lower states, in our DFT code, 7 runs (157 atoms): 43 to 62 s each on one H100."]}